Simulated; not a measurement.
{"formula": "GeSi2As3", "space_group": "C2/m", "property": "one free layer's structure and bands, and the energy to peel it off the crystal", "method": {"name": "r²SCAN+rVV10, with HSE06 for the gap that is marked so", "program": "dft", "known_error": "In our tests its exfoliation energies lay within the wide scatter of measurements for three crystals and 35% under the one measurement for a fourth, the gaps of 11 monolayers were on average a fifth narrower than tunnelling spectra give on a substrate (which itself narrows them), and the ionisation energies of three dichalcogenides were within 0.15 eV of the usual values on a substrate, so that with the narrow gaps their affinities came out 0.4 to 0.6 eV too large, while wide-gap BN's ionisation energy was 1.5 eV too small. Those tests were all without HSE06."}, "notes": ["Here k is in the reciprocal vectors of the layer's cell.", "The layer's values leave out spin–orbit coupling.", "The layer was relaxed with about 14 Å of vacuum between its images, keeping its symmetry, and wasn't tested for distortions or unstable vibrations. Its cell is converged to about 0.3% by its stress, with any steps made between relaxations in fixed cells.", "The space group and the ground state are the bulk crystal's, as are the sizes of the errors in the later notes, though their warnings about the method hold for the layer too."], "caution": "Some of these results are doubtful; see the notes after them.", "structure": {"free_layer": {"layer_group_in_its_standard_setting": "c2/m11", "cell": {"a": 3.684, "b": 10.801, "gamma": 99.82}, "columns": ["element", "x", "y", "height_Å"], "atoms": [["Ge", 0.1828, 0.3657, -1.273], ["Ge", 0.8172, 0.6343, 1.273], ["Si", 0.8223, 0.6446, -1.115], ["Si", 0.5527, 0.1054, -0.318], ["Si", 0.4473, 0.8946, 0.318], ["Si", 0.1777, 0.3554, 1.115], ["As", 0.7314, 0.4629, -2.477], ["As", 0.0706, 0.1413, -1.793], ["As", 0.3874, 0.7748, -1.722], ["As", 0.6126, 0.2252, 1.722], ["As", 0.9294, 0.8587, 1.793], ["As", 0.2686, 0.5371, 2.477]], "relaxed_in": "r²SCAN+rVV10"}, "bulk_crystal": {"cell": {"a": 16.259, "b": 3.701, "c": 9.627, "beta": 106.33}, "sites": [["Ge", "4i", 0.2391, 0, 0.296], ["Si", "4i", 0.1294, 0, 0.4166], ["Si", "4i", 0.4334, 0, 0.9124], ["As", "4i", 0.1498, 0, 0.0443], ["As", "4i", 0.1599, 0, 0.6723], ["As", "4i", 0.4617, 0, 0.6795]], "relaxed_in": "r²SCAN+rVV10", "starting_structure": "a calculated one from the Open Quantum Materials Database"}}, "values": {"exfoliation_energy_meV_per_Å2": 17.2, "exfoliation_energy_meV_per_atom": 57, "layer_band_gap_eV": 1.93, "layer_gap_is_direct": false, "layer_least_direct_gap_eV": 2.17, "layer_valence_top_at": "k = (0, 0.5)", "layer_conduction_bottom_at": "Γ", "layer_band_gap_hse06_eV": 2.3, "layer_ionisation_energy_eV": 5.67, "layer_electron_affinity_eV": 3.74, "layer_magnetic_order": "none", "layer_thickness_between_outermost_nuclei_Å": 4.95, "layer_strain_when_freed_percent": {"least": -0.7, "greatest": -0.5}, "layer_spacing_in_the_crystal_Å": 7.01, "shortest_contact_between_layers_Å": 3.63}, "ground_state": {"method": "r²SCAN+rVV10", "program": "dft", "energy_above_hull_meV_per_atom": 8, "magnetic_order": "none"}, "notes_on_the_results": {"notes": ["Where the edges lie is less sure than the gap, since other valleys may come close.", "In HSE06, by the DFT code, at the same positions and without spin–orbit coupling, the layer's gap is 2.30 eV, indirect by 0.23 eV. The crystal's gap in HSE06 is 1.37 eV.", "The shortest contact between the crystal's layers is As–As, which may be partly a chemical bond, unlike those in the van der Waals crystals of our tests.", "The remaining notes are on the crystal's structure and ground state.", "The crystal lies 8 meV per atom above another structure of this formula, one from OQMD in space group C2/m too but with its atoms arranged differently.", "At its size, the gap in r²SCAN+rVV10 is typically 20 to 40% too narrow, by our tests, and can be under half the real one."]}, "run_times": {"this_property": ["r²SCAN+rVV10 single point, 5 runs (12 atoms): from 16 s to 21 s (both of those: 72 k-points) on 4 vCPUs (AMD EPYC), summing to 93 s.", "r²SCAN+rVV10 single point, 7 runs (12 atoms, 72 k-points): 6 to 8 s each on 16 vCPUs (AMD EPYC), summing to 51 s.", "r²SCAN+rVV10 relaxation in a fixed cell, 4 runs (12 atoms, 18 k-points, cell with vacuum): from 10 s (6 steps) to 11 s (5 steps) on 16 vCPUs (AMD EPYC), summing to 43 s.", "r²SCAN+rVV10 single point with band energies, 2 runs (12 atoms, 18 k-points, cell with vacuum): 10 s (bands at 47 k-points) and 10 s (bands at 15 k-points) on 16 vCPUs (AMD EPYC).", "HSE06 single point with band energies (12 atoms, 20 k-points, bands at 2 k-points): 35 s on 32 vCPUs (AMD EPYC).", "HSE06 single point with band energies (12 atoms, 60 k-points, bands at 3 k-points): 29 s on 16 vCPUs (AMD EPYC).", "Together these used 63 vCPU-minutes."]}}